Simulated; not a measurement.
{"formula": "La12Ni6P", "space_group": "Im-3", "property": "relaxed structure and formation energy", "method": {"name": "r²SCAN", "program": "dft", "known_error": "On alloys and other crystals with few anions or none in our tests, it missed measured formation enthalpies by 0.05 eV per atom and volumes by 1.5% on average. Its competing phases and elements may have used any of our builds. Put on one zero, their energies agreed within 0.13 meV per atom in nine of ten, but about one magnetic run in fifty ended in another state."}, "notes": ["A learned potential took the relaxation's first steps, and DFT finished it. No distortion of lower symmetry was looked for, except any that an order of spins or orbitals brings, so the crystal may be unstable against one.", "The hull is built from a list of measured and predicted phases of these elements, in the same method. Most of those were relaxed by a learned potential and then loosely by DFT, which in a few left the potential's cell as it was.", "In our tests the cohesive energies of 22 transition metals missed by 0.4 eV per atom on average, and a compound carries its elements' errors in proportion.", "The states at the Fermi level are averaged over about 0.1 eV.", "The formation energy is relative to double hcp La, ferromagnetic fcc Ni and black P (measured enthalpies usually start from red P or else from white P, which lies higher).", "Our list of phases has no other structure of this formula, so none was compared."], "structure": {"cell": {"a": 10.118}, "sites": [["La", "24g", 0, 0.1794, 0.3089], ["Ni", "12e", 0.1268, 0, 0.5], ["P", "2a", 0, 0, 0]], "relaxed_in": "r²SCAN", "before_relaxation": {"source": "a guess, made by putting other elements into a known structure and scaling its cell", "space_group": "Im-3", "cell": {"a": 10.149}, "sites": [["La", "24g", 0, 0.1816, 0.3111], ["Ni", "12e", 0.1247, 0, 0.5], ["P", "2a", 0, 0, 0]]}}, "values": {"formation_energy_eV_per_atom": -0.304, "energy_above_hull_meV_per_atom": 82, "cohesive_energy_eV_per_atom": 4.43, "band_gap_eV": 0.0, "states_at_fermi_level_per_eV_per_atom": 1.14, "unenhanced_sommerfeld_coefficient_mJ_per_K2_per_mol_of_atoms": 2.69, "density_g_per_cm3": 6.57, "volume_Å3_per_atom": 27.26, "magnetic_order": "none", "dimensions_of_bonding": 3, "is_polar": false, "nearest_neighbours_Å": {"Ni–Ni": 2.57, "La–Ni": 2.75, "La–P": 3.61}, "neighbours": {"La": "3 Ni (1 at 2.75 and 2 at 2.95 Å), 1 P at 3.61 Å and 10 La at 3.63 to 3.87 Å [1 more Ni at 3.73 Å]", "Ni": "1 Ni at 2.57 Å and 6 La (2 at 2.75 and 4 at 2.95 Å)", "P": "12 La at 3.61 Å [PLa₁₂ icosahedron]"}, "lowest_mixture_of_other_formulas": [{"formula": "La7Ni3", "space_group": "P6_3mc", "share_of_atoms": 0.632, "formation_energy_eV_per_atom": -0.2, "structure_is_from": "the Materials Project"}, {"formula": "LaNi", "space_group": "Cmcm", "share_of_atoms": 0.253, "formation_energy_eV_per_atom": -0.264, "structure_is_from": "the Materials Project"}, {"formula": "La6P5", "space_group": "C2/m", "share_of_atoms": 0.116, "formation_energy_eV_per_atom": -1.673, "structure_is_from": "Alexandria"}], "energy_above_that_mixture_meV_per_atom": 82}, "notes_on_the_results": {"notes": ["No lower state came from starting with parallel or opposed spins."]}, "run_times": {"relaxation_and_ground_state": ["The learned potential PET-OMat, first guess at the structure, which DFT may not use (19 atoms): 10 s on 4 vCPUs (AMD EPYC).", "r²SCAN single point, 6 runs (19 atoms): from 30 s (4×4×4 k-mesh, light settings) to 66 s (4×4×4 k-mesh, spin-polarised, light settings) on 4 vCPUs (Intel Xeon), summing to 5.1 min.", "r²SCAN single point, 10 runs (spin-polarised, light settings): from 17 s to 74 s (both of those: 19 atoms, 4×4×4 k-mesh) on 16 vCPUs (Intel Xeon), summing to 5.7 min.", "r²SCAN relaxation, 3 runs (19 atoms): from 9 s (5×5×5 k-mesh, 2 steps) to 21 s (5×5×5 k-mesh, 5 steps) on 16 vCPUs (Intel Xeon), summing to 43 s.", "r²SCAN single point with band energies (19 atoms, 5×5×5 k-mesh, bands at 35 k-points): 21 s on 16 vCPUs (Intel Xeon).", "Together these used 2.2 vCPU-hours."]}}